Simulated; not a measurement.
{"formula": "LiFeP2O7", "space_group": "P2_1", "property": "infrared spectrum", "method": {"name": "r²SCAN+U (U = 2.5 eV on Fe), from the harmonic vibrations at Γ and the Born charges, with those charges from Berry phases, and with the electronic permittivity in HSE06", "program": "dft", "known_error": "In our tests of r²SCAN on 200 measured infrared and Raman lines of 41 crystals, half of the frequencies were within 1.6% and nine in ten within 7%, soft ones worst, but no intensity was compared with a measurement; none of those tests was on a magnet."}, "notes": ["In our tests HSE06's electronic permittivity was 5% below the measured one in MnO, and 7 to 25% below PBEsol+U's in four oxides.", "By symmetry, the optical modes are 32A + 31B, seen in both Raman and infrared spectra.", "Only a few kinds of bond are examined in naming a mode's motion, so it may also stretch others.", "The lines are at their harmonic, transverse frequencies. Stability away from Γ wasn't calculated. Intensities are areas, averaged over directions and for a mole of the formula as it's written. A relative one has the largest as 100. Brackets give the direction of the field that is absorbed. Only the main shares of the kinetic energy are given.", "The remaining notes are on the crystal's structure and ground state.", "In our tests on oxides, the gap in r²SCAN with a U missed measured ones by 0.5 eV on average, and was about as often too wide as too narrow.", "r²SCAN+U can choose the wrong magnetic order, or give one to a crystal that really has none."], "structure": {"cell": {"a": 4.838, "b": 8.106, "c": 6.977, "beta": 109.28}, "sites": [["Li", "2a", 0.1768, 0, 0.1671], ["Fe", "2a", 0.2186, 0.3613, 0.2342], ["P", "2a", 0.2075, 0.0768, 0.5824], ["P", "2a", 0.4019, 0.6809, 0.0235], ["O", "2a", 0.0619, 0.5375, 0.3628], ["O", "2a", 0.134, 0.1648, 0.3792], ["O", "2a", 0.1902, 0.8253, 0.9807], ["O", "2a", 0.2458, 0.516, 0.0115], ["O", "2a", 0.3923, 0.9244, 0.5853], ["O", "2a", 0.3996, 0.2088, 0.7438], ["O", "2a", 0.3962, 0.1801, 0.1029]], "relaxed_in": "r²SCAN+U (U = 2.5 eV on Fe)", "starting_structure": "a measured one from the Crystallography Open Database"}, "values": {"infrared_active_lines": 63, "strongest_line_cm-1": 1096, "its_intensity_km_per_mol": 2026, "total_intensity_km_per_mol": 9859, "highest_polar_longitudinal_frequency_cm-1": 1257, "lines": [{"frequency_cm-1": 98, "symmetry": "A (∥ b)", "relative_intensity": 0, "raman_active": true, "kinetic_energy": "O 60%, P 30%"}, {"frequency_cm-1": 110, "symmetry": "B (⊥ b)", "relative_intensity": 0, "raman_active": true, "kinetic_energy": "O 86%", "motion": "bends P₂O₇ groups"}, {"frequency_cm-1": 127, "symmetry": "A (∥ b)", "relative_intensity": 0, "raman_active": true, "kinetic_energy": "O 58%, P 22%, Fe 16%"}, {"frequency_cm-1": 156, "symmetry": "A (∥ b)", "relative_intensity": 0, "raman_active": true, "kinetic_energy": "O 84%"}, {"frequency_cm-1": 161, "symmetry": "B (⊥ b)", "relative_intensity": 0, "raman_active": true, "kinetic_energy": "O 77%"}, {"frequency_cm-1": 169, "symmetry": "B (⊥ b)", "relative_intensity": 0, "raman_active": true, "kinetic_energy": "O 74%, P 16%"}, {"frequency_cm-1": 174, "symmetry": "A (∥ b)", "relative_intensity": 0, "raman_active": true, "kinetic_energy": "O 76%, Fe 15%"}, {"frequency_cm-1": 188, "symmetry": "B (⊥ b)", "relative_intensity": 1, "raman_active": true, "kinetic_energy": "O 71%", "motion": "turns P₂O₇ groups"}, {"frequency_cm-1": 191, "symmetry": "A (∥ b)", "relative_intensity": 0, "raman_active": true, "kinetic_energy": "O 66%, P 18%"}, {"frequency_cm-1": 195, "symmetry": "A (∥ b)", "relative_intensity": 0, "raman_active": true, "kinetic_energy": "Fe 56%, O 29%"}, {"frequency_cm-1": 201, "symmetry": "B (⊥ b)", "relative_intensity": 4, "raman_active": true, "kinetic_energy": "O 40%, Fe 36%"}, {"frequency_cm-1": 213, "symmetry": "B (⊥ b)", "relative_intensity": 3, "raman_active": true, "kinetic_energy": "O 55%, Li 23%, Fe 17%"}, {"frequency_cm-1": 214, "symmetry": "A (∥ b)", "relative_intensity": 1, "raman_active": true, "kinetic_energy": "O 51%, Fe 31%"}, {"frequency_cm-1": 234, "symmetry": "A (∥ b)", "relative_intensity": 3, "raman_active": true, "kinetic_energy": "O 62%, Fe 31%"}, {"frequency_cm-1": 239, "symmetry": "B (⊥ b)", "relative_intensity": 10, "raman_active": true, "kinetic_energy": "Fe 51%, O 42%"}, {"frequency_cm-1": 257, "symmetry": "A (∥ b)", "relative_intensity": 0, "raman_active": true, "kinetic_energy": "O 58%, Li 21%, P 19%"}, {"frequency_cm-1": 261, "symmetry": "A (∥ b)", "relative_intensity": 0, "raman_active": true, "kinetic_energy": "O 70%, Fe 19%"}, {"frequency_cm-1": 281, "symmetry": "B (⊥ b)", "relative_intensity": 6, "raman_active": true, "kinetic_energy": "O 50%, Li 24%, Fe 18%"}, {"frequency_cm-1": 299, "symmetry": "B (⊥ b)", "relative_intensity": 6, "raman_active": true, "kinetic_energy": "O 60%, Fe 23%", "motion": "bends P₂O₇ groups"}, {"frequency_cm-1": 314, "symmetry": "A (∥ b)", "relative_intensity": 9, "raman_active": true, "kinetic_energy": "O 42%, Li 35%, Fe 20%"}, {"frequency_cm-1": 318, "symmetry": "B (⊥ b)", "relative_intensity": 11, "raman_active": true, "kinetic_energy": "Li 41%, O 38%, Fe 17%"}, {"frequency_cm-1": 322, "symmetry": "A (∥ b)", "relative_intensity": 3, "raman_active": true, "kinetic_energy": "O 65%, Li 16%", "motion": "bends P₂O₇ groups"}, {"frequency_cm-1": 333, "symmetry": "B (⊥ b)", "relative_intensity": 14, "raman_active": true, "kinetic_energy": "O 67%"}, {"frequency_cm-1": 340, "symmetry": "A (∥ b)", "relative_intensity": 0, "raman_active": true, "kinetic_energy": "Li 73%, O 25%"}, {"frequency_cm-1": 366, "symmetry": "A (∥ b)", "relative_intensity": 10, "raman_active": true, "kinetic_energy": "O 72%, Fe 17%", "motion": "bends P₂O₇ groups"}, {"frequency_cm-1": 368, "symmetry": "B (⊥ b)", "relative_intensity": 5, "raman_active": true, "kinetic_energy": "Li 47%, O 45%"}, {"frequency_cm-1": 372, "symmetry": "B (⊥ b)", "relative_intensity": 5, "raman_active": true, "kinetic_energy": "O 81%", "motion": "bends P₂O₇ groups"}, {"frequency_cm-1": 374, "symmetry": "A (∥ b)", "relative_intensity": 3, "raman_active": true, "kinetic_energy": "O 78%", "motion": "bends P₂O₇ groups"}, {"frequency_cm-1": 386, "symmetry": "B (⊥ b)", "relative_intensity": 3, "raman_active": true, "kinetic_energy": "O 65%", "motion": "bends P₂O₇ groups"}, {"frequency_cm-1": 399, "symmetry": "B (⊥ b)", "relative_intensity": 0, "raman_active": true, "kinetic_energy": "O 84%", "motion": "bends P₂O₇ groups"}, {"frequency_cm-1": 421, "symmetry": "B (⊥ b)", "relative_intensity": 3, "raman_active": true, "kinetic_energy": "O 72%, Li 24%", "motion": "bends P₂O₇ groups"}, {"frequency_cm-1": 422, "symmetry": "A (∥ b)", "relative_intensity": 0, "raman_active": true, "kinetic_energy": "O 90%", "motion": "bends P₂O₇ groups"}, {"frequency_cm-1": 437, "symmetry": "A (∥ b)", "relative_intensity": 1, "raman_active": true, "kinetic_energy": "O 87%", "motion": "bends P₂O₇ groups"}, {"frequency_cm-1": 459, "symmetry": "A (∥ b)", "relative_intensity": 8, "raman_active": true, "kinetic_energy": "Li 62%, O 30%"}, {"frequency_cm-1": 471, "symmetry": "B (⊥ b)", "relative_intensity": 0, "raman_active": true, "kinetic_energy": "Li 45%, O 37%"}, {"frequency_cm-1": 504, "symmetry": "B (⊥ b)", "relative_intensity": 0, "raman_active": true, "kinetic_energy": "O 76%, P 23%", "motion": "bends P₂O₇ groups"}, {"frequency_cm-1": 510, "symmetry": "A (∥ b)", "relative_intensity": 2, "raman_active": true, "kinetic_energy": "O 72%, P 15%", "motion": "bends P₂O₇ groups"}, {"frequency_cm-1": 524, "symmetry": "B (⊥ b)", "relative_intensity": 4, "raman_active": true, "kinetic_energy": "O 71%, P 24%", "motion": "bends P₂O₇ groups"}, {"frequency_cm-1": 535, "symmetry": "A (∥ b)", "relative_intensity": 0, "raman_active": true, "kinetic_energy": "O 68%, P 24%", "motion": "bends P₂O₇ groups"}, {"frequency_cm-1": 538, "symmetry": "B (⊥ b)", "relative_intensity": 15, "raman_active": true, "kinetic_energy": "O 68%, P 21%", "motion": "bends P₂O₇ groups"}, {"frequency_cm-1": 542, "symmetry": "A (∥ b)", "relative_intensity": 0, "raman_active": true, "kinetic_energy": "O 64%, P 23%", "motion": "bends P₂O₇ groups"}, {"frequency_cm-1": 549, "symmetry": "A (∥ b)", "relative_intensity": 0, "raman_active": true, "kinetic_energy": "O 68%, P 27%", "motion": "bends P₂O₇ groups"}, {"frequency_cm-1": 561, "symmetry": "B (⊥ b)", "relative_intensity": 9, "raman_active": true, "kinetic_energy": "O 65%, P 28%", "motion": "bends P₂O₇ groups"}, {"frequency_cm-1": 570, "symmetry": "A (∥ b)", "relative_intensity": 3, "raman_active": true, "kinetic_energy": "O 64%, P 29%", "motion": "bends P₂O₇ groups"}, {"frequency_cm-1": 594, "symmetry": "B (⊥ b)", "relative_intensity": 12, "raman_active": true, "kinetic_energy": "O 68%, P 25%", "motion": "bends P₂O₇ groups"}, {"frequency_cm-1": 607, "symmetry": "A (∥ b)", "relative_intensity": 1, "raman_active": true, "kinetic_energy": "O 70%, P 25%", "motion": "bends P₂O₇ groups"}, {"frequency_cm-1": 629, "symmetry": "B (⊥ b)", "relative_intensity": 0, "raman_active": true, "kinetic_energy": "O 71%, P 20%", "motion": "bends P₂O₇ groups"}, {"frequency_cm-1": 752, "symmetry": "A (∥ b)", "relative_intensity": 6, "raman_active": true, "kinetic_energy": "P 52%, O 47%", "motion": "stretches P–O symmetrically"}, {"frequency_cm-1": 773, "symmetry": "B (⊥ b)", "relative_intensity": 1, "raman_active": true, "kinetic_energy": "O 51%, P 47%", "motion": "stretches P–O symmetrically"}, {"frequency_cm-1": 926, "symmetry": "B (⊥ b)", "relative_intensity": 55, "raman_active": true, "kinetic_energy": "O 79%, P 20%", "motion": "stretches P–O"}, {"frequency_cm-1": 934, "symmetry": "A (∥ b)", "relative_intensity": 4, "raman_active": true, "kinetic_energy": "O 79%, P 20%", "motion": "stretches P–O"}, {"frequency_cm-1": 1019, "symmetry": "B (⊥ b)", "relative_intensity": 2, "raman_active": true, "kinetic_energy": "O 97%", "motion": "stretches P–O"}, {"frequency_cm-1": 1026, "symmetry": "A (∥ b)", "relative_intensity": 2, "raman_active": true, "kinetic_energy": "O 96%", "motion": "stretches P–O"}, {"frequency_cm-1": 1059, "symmetry": "A (∥ b)", "relative_intensity": 50, "raman_active": true, "kinetic_energy": "O 64%, P 36%", "motion": "stretches P–O antisymmetrically"}, {"frequency_cm-1": 1067, "symmetry": "A (∥ b)", "relative_intensity": 0, "raman_active": true, "kinetic_energy": "O 61%, P 39%", "motion": "stretches P–O antisymmetrically"}, {"frequency_cm-1": 1069, "symmetry": "B (⊥ b)", "relative_intensity": 20, "raman_active": true, "kinetic_energy": "O 77%, P 23%", "motion": "stretches P–O"}, {"frequency_cm-1": 1075, "symmetry": "B (⊥ b)", "relative_intensity": 16, "raman_active": true, "kinetic_energy": "O 60%, P 40%", "motion": "stretches P–O antisymmetrically"}, {"frequency_cm-1": 1083, "symmetry": "A (∥ b)", "relative_intensity": 29, "raman_active": true, "kinetic_energy": "O 65%, P 35%", "motion": "stretches P–O"}, {"frequency_cm-1": 1096, "symmetry": "B (⊥ b)", "relative_intensity": 100, "raman_active": true, "kinetic_energy": "O 62%, P 38%", "motion": "stretches P–O antisymmetrically"}, {"frequency_cm-1": 1097, "symmetry": "A (∥ b)", "relative_intensity": 0, "raman_active": true, "kinetic_energy": "O 70%, P 30%", "motion": "stretches P–O"}, {"frequency_cm-1": 1109, "symmetry": "A (∥ b)", "relative_intensity": 17, "raman_active": true, "kinetic_energy": "O 61%, P 39%", "motion": "stretches P–O antisymmetrically"}, {"frequency_cm-1": 1117, "symmetry": "B (⊥ b)", "relative_intensity": 19, "raman_active": true, "kinetic_energy": "O 59%, P 41%", "motion": "stretches P–O antisymmetrically"}, {"frequency_cm-1": 1211, "symmetry": "B (⊥ b)", "relative_intensity": 3, "raman_active": true, "kinetic_energy": "O 59%, P 40%", "motion": "stretches P–O antisymmetrically"}]}, "ground_state": {"method": "r²SCAN+U", "program": "dft", "energy_above_hull_meV_per_atom": 0, "magnetic_order": "antiferromagnetic"}, "notes_on_the_results": {"notes": ["The Born charges, as means over directions and each element's atoms, are 1.10 for Li, 3.84 for Fe, 3.94 for P and −1.83 for O. A line's dipole needn't follow from the mean Born charges, since their principal values run from 2.83 to 4.68 for P and from −3.60 to −0.95 for O."]}, "run_times": {"this_property": ["r²SCAN+U finite-difference Γ-point phonons with their ground state (22 atoms, 40 k-points, spin-polarised): 8.6 min on 16 vCPUs (AMD EPYC).", "r²SCAN+U single point with Berry-phase polarisation, 67 runs (22 atoms, 60 k-points, spin-polarised): 9 to 42 s each on 16 vCPUs, summing to 25 min.", "HSE06 single point (22 atoms, 12 k-points, spin-polarised): 67 s on 16 vCPUs (Intel Xeon).", "HSE06 DFPT permittivity and Born charges with their ground state (22 atoms, 12 k-points, further k-points of its own for the field's response, spin-polarised): 8.9 min on 16 vCPUs (Intel Xeon).", "Together these used 12 vCPU-hours."]}}